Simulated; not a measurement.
{"formula": "Ba6IrPt2Au", "space_group": "R3", "property": "electric field gradients and quadrupole couplings", "method": {"name": "r²SCAN", "program": "dft", "known_error": "These runs use the DFT code's usual PAW data, as the ground state did."}, "notes": ["The gradients are for atoms at rest. Vzz is the tensor's principal value of largest size. A coupling is the size of eQVzz/h, for the isotope's tabulated quadrupole moment Q (Stone, IAEA, INDC(NDS)-0833, 2021). A site's number counts its element's sites in the structure's order.", "Spin–orbit coupling is left out, which can move the gradients at and beside Ir, Pt and Au. In our tests it moved some heavy elements' by next to nothing, and Bi's in Bi₂Se₃ by over half.", "The gradients are those of the magnetic state, whose order, uneven filling of the orbitals or slight distortion can give a site a gradient or an asymmetry that the structure's symmetry forbids. Where it makes a site's atoms differ, the largest is given. An NQR line leaves out the hyperfine field of that order, which would split it."], "caution": "Some of these results are doubtful; see the notes after them.", "values": {"sites": {"Ba1": {"Vzz_1e21_V_per_m2": 7.13, "asymmetry": 0.73, "isotope": "137Ba", "quadrupole_coupling_size_MHz": 40.7, "highest_NQR_line_MHz": 22.1}, "Ba2": {"Vzz_1e21_V_per_m2": 6.17, "asymmetry": 0.91, "isotope": "137Ba", "quadrupole_coupling_size_MHz": 35.2, "highest_NQR_line_MHz": 19.9}, "Ir": {"Vzz_1e21_V_per_m2": -4.51, "asymmetry": 0.0, "isotope": "191Ir", "quadrupole_coupling_size_MHz": 89.0, "highest_NQR_line_MHz": 44.5}, "Pt1": {"Vzz_1e21_V_per_m2": -2.83, "asymmetry": 0.0}, "Pt2": {"Vzz_1e21_V_per_m2": -7.3, "asymmetry": 0.0}, "Au": {"Vzz_1e21_V_per_m2": -8.05, "asymmetry": 0.0, "Vzz_axis": "along c", "isotope": "197Au", "quadrupole_coupling_size_MHz": 106, "highest_NQR_line_MHz": 53.2}}}, "structure": {"cell": {"a": 7.836, "c": 22.261}, "sites": [["Ba", "9b", 0.0011, 0.3394, 0], ["Ba", "9b", 0.0162, 0.7033, 0.1737], ["Ir", "3a", 0, 0, 0.2597], ["Pt", "3a", 0, 0, 0.0787], ["Pt", "3a", 0, 0, 0.585], ["Au", "3a", 0, 0, 0.7614]], "relaxed_in": "r²SCAN", "starting_structure": "a calculated one from the Alexandria database"}, "ground_state": {"method": "r²SCAN", "program": "dft", "energy_above_hull_meV_per_atom": 83, "magnetic_order": "ferromagnetic", "kind_of_order_is_decided_in_this_method": false}, "notes_on_the_results": {"notes": ["By Löwdin's projections in the DFT code, Au's d orbitals hold 9.74 electrons, and dxy + dx²−y² − (dxz + dyz)/2 − dz² is 0.00, with z along the axis of Vzz. These counts move charge from anions to cations, so they compare only between sites with like neighbours, and to about 0.03 electron. A positive imbalance makes Vzz more positive, but uneven p orbitals, which aren't counted, often outweigh it.", "The gradient at Pt1 and Pt2 is what is left of large parts that cancel.", "The gradient at Au is less sure than the known error says. Those of linear gold(I) were 11 to 38% too small, and those of square-planar gold(III) up to 1.9 mm/s off, most of all where the measured one is near zero.", "The gradient at Ir is less sure than the known error says.", "At Ba1, Ba2, Ir, Pt1 and Pt2, a coarser mesh of k-points may change the gradient by up to a quarter, or by 0.04 × 10²¹ V/m² where it is small.", "We haven't compared a gradient at Pt1 and Pt2 with measurement, so the known error doesn't cover it.", "Where the asymmetry is near 1, Vzz's sign and axis say little.", "The remaining notes are on the crystal's structure and ground state.", "The magnetic order is undecided, since no order with opposed spins was tried. DFT often gives a metal weak moments that the real one lacks, so this one's may not be real."]}, "run_times": {"this_property": ["r²SCAN single point with electric field gradients (10 atoms, 11×11×11 k-mesh, spin-polarised): 6.2 min on 16 vCPUs (Intel Xeon).", "r²SCAN single point with electric field gradients on a coarser k-mesh as a check (10 atoms, 448 k-points, spin-polarised): 3.1 min on 16 vCPUs (Intel Xeon).", "r²SCAN single point (10 atoms, 245 k-points, spin-polarised): 1.8 min on 16 vCPUs (AMD EPYC).", "Together these used 3.0 vCPU-hours."]}}